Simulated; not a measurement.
{"material": "amorphous SiO₂/largely crystalline HfO₂ with an oxide layer of 75% Dy and 25% Ca", "family": "dipole layers between amorphous silica and largely crystalline hafnia", "design": {"dopant": "Ca", "codopant": "Dy", "share": 75}, "added_cations_1e14_per_cm2": {"Ca": 1.81, "Dy": 5.44}, "method": "Learned potentials made this structure. NEP89 quenched the two films, and PET-MAD relaxed them, and then, with every mass set to 25 u, melted the middle of the stack at 5000 K, held it at 3200 K for 4.5 ps, cooled it to 1400 K in 9 ps and then to 100 K, and relaxed it. r²SCAN in our DFT code at 500 eV (PAW, Γ point, dipole correction) then relaxed it for up to 12 steps, towards 0.12 eV/Å. Atoms tagged 0 stayed where the potentials put them, and those tagged 2 moved as one body. The undoped stacks' and crystalline oxides' values were calculated beforehand in our DFT code, with the same PAW files. A threshold shift is the vacuum step of a blank, which is the same stack with a layer of HfO₂, less this stack's. The learned potential is poor for open 4f shells, so it melted Y in place of Dy, and only the DFT relaxation tells the two apart. There Dy is trivalent, with its 4f electrons held in the core, so their levels are left out of the gap.", "check_against_measurements": "This method missed its check: for six elements, differences between mean shifts were 0.32 V off, where 0.25 was allowed and predicting no change gives 0.44. That supports a large change's direction, and not its size. The other quantities are unchecked. No measured shift was compared for Ca. Measured with Dy alone, in other stacks: about −0.25 V from a 1 nm cap, of which an unknown share reached the interface (Van Elshocht et al., Journal of Vacuum Science and Technology B 27, 209, 2009).", "limits": "There is no silicon channel, gate metal or fixed charge, and the layer was put at the interface by hand. The potentials have no explicit long-range electrostatics. PET-MAD's energies favour large dipoles more than r²SCAN's do, so it probably exaggerates differences between layers. The slab's free faces can set its gap. The melt's height is fixed by an assumed volume for each oxide, which the added thickness mostly repeats.", "note": "This is one small glass. Its step scatters from glass to glass by 0.6 to 1.2 V, depending on the layer, so only the mean of many is a prediction. A state's shares are as our DFT code divides it among the atoms, and another division would give other shares.", "caution": "Some of these results are doubtful; see the notes after them.", "zero_of_the_shifts": "The blank only adds HfO₂ to HfO₂, which should shift nothing, yet its vacuum step lies 0.26 ± 0.05 V from that of the stack with no layer, for an unknown cause. So the zero of these shifts is unsure by about that much, and those from the blank were mostly more negative than the measured ones.", "threshold_shift_of_all_cells_V": {"mean": -0.595, "standard_error": 0.078, "cells": 128, "mean_from_the_stack_with_no_layer": -0.33}, "r2SCAN": {"vacuum_step_hafnia_less_silica_eV": -0.596, "slab_gap_eV": 4.535, "highest_filled_state_shares": {"O": 0.96, "Si": 0.0, "Hf": 0.03, "Ca": 0.0, "Dy": 0.01}, "lowest_empty_state_shares": {"O": 0.4, "Si": 0.0, "Hf": 0.6, "Ca": 0.0, "Dy": 0.0}, "threshold_shift_V": -1.048, "largest_force_left_eV_per_angstrom": 0.111, "dopants": {"Ca": {"effective_coordination_number": 4.34, "oxygen_bond_angstrom": 2.285, "share_of_its_oxygens_on_Si": 0.33, "share_of_its_oxygens_on_Hf": 0.78}, "Dy": {"effective_coordination_number": 4.83, "oxygen_bond_angstrom": 2.241, "share_of_its_oxygens_on_Si": 0.35, "share_of_its_oxygens_on_Hf": 0.65}}, "Si_O_Si_bridges": 43, "oxygens_on_one_Si": 9, "O_O_bonds": 0}, "structure_from_the_learned_potentials": {"cell_angstrom": [10.5, 10.5, 29.0], "elements": "O Si Si O O Si Si O O Si O O Si O O O O O Si O O O O O O O O O Si O O Si O O O Si Si O O O Si O O O Si O O Si O O Si Si Si O Si O O O O Si O O Si Si Si O Si Si O O O O O O Hf O Hf Hf O O O O Hf Hf O Hf O O O O O O Hf Hf O O Hf Hf O O Hf O O Hf Hf O O O O Hf Hf O O Hf O O Hf O O O O O Hf O O Hf O Hf O Hf O O O O Hf O O O Hf O O O O Hf O O Ca O Dy O O Dy Dy O O O O Dy O Ca O Dy Dy", "tags": "0111010000010110100011110101010100000000111101111010001110010101110110011122112221212211122212112211221222211112112111221212121112222212112211211111111111111111111", "positions_angstrom": [[0.079, 10.281, 7.698], [7.276, 0.48, 13.528], [9.683, 4.785, 10.222], [0.64, 4.036, 9.853], [1.404, 2.57, 7.494], [7.054, 3.538, 9.14], [5.028, 10.358, 7.062], [2.867, 2.865, 5.384], [10.083, 4.404, 7.718], [9.795, 4.608, 6.106], [2.537, 8.238, 8.467], [8.568, 3.718, 9.674], [1.362, 2.436, 5.873], [0.294, 8.533, 10.284], [6.406, 10.311, 10.774], [9.0, 10.304, 5.539], [9.344, 6.338, 9.722], [5.268, 10.115, 8.642], [1.043, 3.939, 8.294], [8.203, 4.44, 5.755], [8.681, 9.07, 9.14], [5.386, 6.26, 11.689], [3.348, 0.126, 13.345], [2.062, 10.312, 10.968], [4.459, 1.349, 6.759], [10.452, 10.214, 12.4], [0.972, 0.906, 5.482], [5.903, 7.718, 9.619], [0.024, 10.211, 6.061], [10.474, 4.103, 14.233], [4.045, 9.175, 6.53], [5.884, 1.31, 11.224], [6.815, 3.069, 7.538], [0.403, 8.743, 5.54], [2.076, 5.134, 7.899], [9.358, 0.05, 8.75], [3.682, 5.298, 8.121], [0.218, 3.483, 5.346], [10.279, 6.094, 5.657], [7.656, 1.917, 5.42], [5.58, 6.167, 10.104], [1.723, 8.267, 12.653], [9.692, 4.902, 11.822], [10.083, 2.381, 12.264], [0.621, 7.326, 6.28], [4.068, 5.596, 9.679], [8.129, 1.072, 14.727], [5.465, 9.251, 9.999], [8.377, 7.935, 11.595], [2.228, 7.192, 6.069], [1.012, 9.294, 11.647], [4.264, 2.882, 6.23], [7.805, 0.562, 6.284], [8.265, 0.832, 7.829], [9.633, 0.954, 11.72], [6.373, 2.477, 10.192], [6.498, 5.074, 9.354], [6.435, 10.212, 6.28], [4.238, 3.925, 7.488], [9.556, 3.762, 12.994], [4.31, 6.599, 7.368], [1.679, 6.527, 10.254], [3.308, 7.849, 7.078], [3.482, 10.475, 11.748], [1.222, 7.555, 9.15], [9.774, 0.846, 10.086], [7.058, 3.302, 5.968], [9.081, 7.893, 10.215], [4.235, 9.063, 11.125], [5.545, 3.432, 5.351], [0.199, 7.421, 7.864], [8.151, 0.632, 12.16], [2.282, 5.896, 19.001], [2.808, 10.478, 16.126], [4.246, 3.757, 22.128], [0.364, 3.76, 23.603], [8.935, 7.248, 16.941], [6.942, 4.218, 15.016], [5.662, 5.512, 21.646], [3.132, 5.507, 21.84], [2.806, 0.256, 23.651], [10.118, 7.261, 19.999], [6.91, 2.006, 23.229], [5.572, 1.954, 19.471], [8.383, 5.507, 21.841], [6.911, 9.005, 23.229], [2.698, 6.917, 16.331], [4.39, 0.249, 19.947], [2.188, 8.735, 18.742], [8.055, 7.255, 23.652], [5.615, 3.76, 23.6], [5.659, 2.01, 21.643], [4.045, 5.571, 15.242], [1.661, 9.004, 23.23], [9.443, 2.347, 17.824], [9.663, 0.247, 20.062], [1.661, 5.506, 23.231], [4.247, 7.257, 22.13], [10.171, 5.452, 17.719], [6.005, 5.98, 14.73], [1.66, 2.006, 23.229], [0.365, 0.26, 23.602], [4.149, 1.896, 17.921], [9.498, 3.757, 22.129], [9.497, 7.258, 22.129], [0.364, 7.261, 23.605], [0.41, 2.011, 21.645], [7.336, 8.369, 16.459], [4.733, 5.564, 17.718], [8.379, 4.179, 17.951], [5.864, 5.422, 19.477], [3.133, 9.006, 21.841], [2.77, 5.774, 13.764], [0.068, 2.028, 19.448], [8.056, 0.256, 23.651], [1.423, 3.489, 19.308], [0.474, 5.401, 19.573], [6.861, 3.607, 19.229], [2.805, 7.254, 23.653], [3.132, 2.009, 21.84], [10.411, 7.396, 15.616], [8.382, 9.007, 21.841], [5.664, 9.046, 15.683], [2.807, 3.756, 23.654], [4.755, 7.185, 19.886], [9.496, 0.258, 22.128], [1.4, 0.634, 18.796], [3.206, 0.037, 18.131], [6.85, 0.662, 18.753], [4.246, 0.258, 22.128], [5.614, 0.261, 23.601], [0.412, 5.511, 21.646], [8.383, 2.008, 21.839], [5.614, 7.26, 23.604], [3.487, 7.257, 18.208], [0.411, 9.01, 21.645], [5.69, 0.505, 15.863], [8.255, 5.335, 16.153], [6.911, 5.506, 23.23], [5.661, 9.01, 21.646], [4.478, 3.813, 19.999], [9.518, 3.888, 19.97], [8.057, 3.756, 23.653], [0.283, 9.15, 19.426], [2.654, 4.212, 16.107], [7.561, 6.102, 18.646], [6.867, 7.352, 13.055], [4.643, 8.935, 17.599], [7.904, 1.006, 16.847], [4.294, 8.023, 14.649], [7.979, 3.786, 13.398], [3.165, 3.888, 18.17], [3.113, 6.646, 11.854], [4.253, 1.236, 11.069], [7.194, 3.065, 16.673], [4.962, 3.638, 14.937], [9.603, 8.906, 17.902], [0.827, 5.38, 15.625], [6.695, 9.484, 13.844], [6.174, 9.105, 19.433], [6.012, 1.428, 12.889], [4.095, 1.585, 15.005], [2.244, 8.658, 14.922]]}, "structure_after_r2SCAN": {"cell_angstrom": [10.5, 10.5, 29.0], "elements": "O Si Si O O Si Si O O Si O O Si O O O O O Si O O O O O O O O O Si O O Si O O O Si Si O O O Si O O O Si O O Si O O Si Si Si O Si O O O O Si O O Si Si Si O Si Si O O O O O O Hf O Hf Hf O O O O Hf Hf O Hf O O O O O O Hf Hf O O Hf Hf O O Hf O O Hf Hf O O O O Hf Hf O O Hf O O Hf O O O O O Hf O O Hf O Hf O Hf O O O O Hf O O O Hf O O O O Hf O O Ca O Dy O O Dy Dy O O O O Dy O Ca O Dy Dy", "tags": "0111010000010110100011110101010100000000111101111010001110010101110110011122112221212211122212112211221222211112112111221212121112222212112211211111111111111111111", "positions_angstrom": [[0.079, 10.281, 7.698], [7.364, 0.478, 13.417], [9.71, 4.797, 10.214], [0.651, 4.03, 9.847], [1.404, 2.57, 7.494], [7.079, 3.523, 9.138], [5.028, 10.358, 7.062], [2.867, 2.865, 5.384], [10.083, 4.404, 7.718], [9.795, 4.608, 6.106], [2.537, 8.238, 8.467], [8.585, 3.726, 9.688], [1.362, 2.436, 5.873], [0.316, 8.554, 10.232], [6.405, 10.232, 10.781], [9.0, 10.304, 5.539], [9.357, 6.34, 9.696], [5.268, 10.115, 8.642], [1.043, 3.939, 8.294], [8.203, 4.44, 5.755], [8.681, 9.078, 9.129], [5.436, 6.259, 11.652], [3.387, 0.091, 13.261], [2.044, 10.383, 10.922], [4.459, 1.349, 6.759], [10.392, 10.222, 12.322], [0.972, 0.906, 5.482], [5.909, 7.696, 9.568], [0.024, 10.211, 6.061], [10.466, 4.04, 14.214], [4.045, 9.175, 6.53], [5.954, 1.266, 11.203], [6.815, 3.069, 7.538], [0.403, 8.743, 5.54], [2.076, 5.134, 7.899], [9.358, 0.05, 8.75], [3.682, 5.298, 8.121], [0.218, 3.483, 5.346], [10.279, 6.094, 5.657], [7.656, 1.917, 5.42], [5.6, 6.147, 10.072], [1.747, 8.324, 12.568], [9.745, 4.932, 11.811], [10.181, 2.401, 12.182], [0.621, 7.326, 6.28], [4.081, 5.588, 9.67], [8.392, 0.953, 14.521], [5.46, 9.217, 9.97], [8.478, 7.958, 11.58], [2.228, 7.192, 6.069], [1.002, 9.343, 11.591], [4.264, 2.882, 6.23], [7.805, 0.562, 6.284], [8.265, 0.832, 7.829], [9.651, 1.007, 11.64], [6.414, 2.434, 10.159], [6.506, 5.052, 9.32], [6.435, 10.212, 6.28], [4.238, 3.925, 7.488], [9.602, 3.741, 12.933], [4.31, 6.599, 7.368], [1.688, 6.521, 10.242], [3.308, 7.849, 7.078], [3.49, 10.478, 11.667], [1.23, 7.546, 9.145], [9.836, 0.888, 10.02], [7.058, 3.302, 5.968], [9.126, 7.899, 10.183], [4.186, 9.038, 11.036], [5.545, 3.432, 5.351], [0.199, 7.421, 7.864], [8.113, 0.804, 11.972], [2.484, 5.953, 18.795], [2.999, 10.53, 15.941], [4.473, 3.833, 21.831], [0.591, 3.835, 23.306], [9.105, 7.307, 16.736], [7.047, 4.237, 14.859], [5.889, 5.588, 21.349], [3.359, 5.582, 21.543], [3.033, 0.331, 23.354], [10.289, 7.345, 19.675], [7.137, 2.082, 22.932], [5.79, 2.024, 19.168], [8.61, 5.583, 21.544], [7.138, 9.081, 22.932], [2.838, 7.009, 16.145], [4.604, 0.33, 19.669], [2.343, 8.805, 18.466], [8.282, 7.331, 23.356], [5.842, 3.836, 23.304], [5.886, 2.085, 21.346], [4.181, 5.634, 15.106], [1.888, 9.08, 22.933], [9.689, 2.395, 17.535], [9.843, 0.332, 19.769], [1.888, 5.581, 22.934], [4.474, 7.333, 21.833], [10.354, 5.527, 17.423], [6.118, 6.007, 14.576], [1.888, 2.082, 22.932], [0.592, 0.335, 23.305], [4.357, 1.955, 17.622], [9.725, 3.832, 21.832], [9.724, 7.334, 21.832], [0.591, 7.337, 23.308], [0.637, 2.086, 21.348], [7.47, 8.374, 16.239], [4.897, 5.637, 17.42], [8.591, 4.2, 17.666], [6.066, 5.492, 19.187], [3.36, 9.082, 21.544], [2.782, 5.834, 13.67], [0.276, 2.099, 19.182], [8.283, 0.331, 23.354], [1.609, 3.569, 19.055], [0.653, 5.474, 19.279], [7.062, 3.676, 18.927], [3.032, 7.329, 23.356], [3.359, 2.084, 21.543], [10.557, 7.482, 15.396], [8.609, 9.083, 21.544], [5.8, 9.062, 15.484], [3.034, 3.832, 23.357], [4.965, 7.248, 19.612], [9.723, 0.333, 21.831], [1.602, 0.705, 18.558], [3.403, 0.099, 17.924], [7.053, 0.709, 18.484], [4.473, 0.333, 21.831], [5.841, 0.337, 23.304], [0.639, 5.587, 21.349], [8.61, 2.084, 21.542], [5.841, 7.336, 23.307], [3.644, 7.324, 17.988], [0.638, 9.086, 21.348], [5.917, 0.519, 15.622], [8.351, 5.403, 15.938], [7.138, 5.581, 22.933], [5.888, 9.086, 21.349], [4.7, 3.875, 19.707], [9.705, 3.958, 19.67], [8.284, 3.831, 23.356], [0.447, 9.238, 19.135], [2.766, 4.297, 15.914], [7.762, 6.178, 18.402], [6.961, 7.335, 12.973], [4.822, 8.996, 17.381], [8.222, 0.955, 16.645], [4.419, 8.048, 14.422], [8.005, 3.711, 13.225], [3.347, 3.939, 17.931], [3.173, 6.73, 11.81], [4.317, 1.212, 11.014], [7.437, 3.018, 16.418], [5.074, 3.685, 14.818], [9.729, 9.07, 17.612], [1.011, 5.469, 15.323], [6.809, 9.47, 13.644], [6.405, 9.149, 19.152], [6.03, 1.408, 12.88], [4.284, 1.606, 14.853], [2.367, 8.75, 14.766]]}, "notes_on_the_results": {"known_limit": "Where our DFT code holds a lanthanide's 4f shell in the core, it uses pslibrary's PAW files with an added f projector. That projector was set by agreement with VASP, so a repeat in VASP isn't wholly independent. "}, "run_times": ["melt and quench of 2 cells with the learned potential PET-MAD, 64 runs (163 atoms): 2,611 to 8,496 s each on 4 vCPUs (AMD EPYC, Intel Xeon).", "r²SCAN relaxation in our DFT code, 128 runs (163 atoms): 133 to 1,072 s each on 16 vCPUs (AMD EPYC, Intel Xeon).", "HSE06 single point in our DFT code, 4 runs (163 atoms): 507 to 1,267 s each on 16 vCPUs (AMD EPYC, Intel Xeon)."]}